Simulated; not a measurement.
{"material": "AlN with Dy on 25% of the cation sites, stress-free", "wanted": "its permittivity, stiffness and piezoelectric constants", "series": ["AlN with 12 X on cation sites, in a cell of 48 formula units, stress-free: the element X changes", "AlN with n Dy on cation sites, in a cell of 48 formula units, stress-free: the number n changes"], "method": "Plane-wave PAW DFT in our DFT code, at 0 K, in a neutral periodic cell of 48 formula units, Al36Dy12N48, with a smooth cutoff centred at 570 eV (510 in HSE06). Structures were searched with the learned potential PET-MAD, and relaxed on the forces of r²SCAN+rVV10. The cations are in one fixed quasi-random arrangement. The cell's a and c are relaxed, and it keeps its hexagonal shape. The 4f shell of Dy is held in the core. Values in r²SCAN, PBEsol, LDA and HSE06 are each relaxed again in that functional, on its own lattice. Gaps are between the last filled and the first empty level on four k-points that include Γ, after a search for lower electronic states. Optical permittivities and Born charges are by perturbation theory, on k-points that our DFT code refines. The ions' harmonic response, the stiffness and the Berry phases are by finite differences on the k-point (¼, ¼, ¼), and in HSE06 on those four points.", "definitions": "Permittivities are relative and at fixed strain, stiffnesses are at fixed field, and piezoelectric constants are the proper ones. All are those of one domain, with no part from moving walls, hopping defects or a change of phase. Axis 3 is c, from a cation to the anion that it bonds along c, and the tensors are averaged about it. d33f = e33/C33 and e31f = e31 − e33·C13/C33 are a clamped film's, kt² = e33²/(e33² + ε₀·ε33·C33), and the sound speed is the longitudinal one at open circuit. The effective polar frequency is that at which one vibration with all the Born charges' strength would give the ions' part of the permittivity. The shifts are means along axis 3, for a field or a strain along it, and linearity is tested only there. Coordinations are Hoppe's effective ones.", "known_errors": ["Mean errors of r²SCAN+rVV10 against measurements at room temperature, with marks that were set beforehand: undoped wurtzites' stiffness, 5% on 15 values (mark 10%); undoped wurtzites' piezoelectric constants, 17% on 6 values (mark 20%); undoped wurtzites' static permittivity, 8% on 5 values (mark 15%); AlScN's stiffness, 5% on 14 values (mark 10%) and 8% on 6 changes with doping (mark 50%); AlScN's piezoelectric constants e, 10% on 11 values (mark 20%) and 22% on 2 changes with doping (mark 50%); AlScN's piezoelectric constants d, 13% on 7 values (mark 30%); d33 in wurtzite alloys other than AlScN, 57% on 4 values (mark 30%), which misses; their gain in d33, 37% on 6 changes with doping (mark 50%); AlN alloys' coupling, 36% on 7 values (mark 30%) and 65% on 2 changes with doping (mark 50%), which misses; AlN alloys' sound speed, 6% on 5 values (mark 7%) and 20% on 3 changes with doping (mark 50%); AlN alloys' static permittivity, 19% on 8 values (mark 20%); wurtzites' optical permittivity, 12% on 11 values (mark 10%) and 37% on 5 changes with doping (mark 50%), which misses.", "For AlN and its alloys alone, the sizes were off by these amounts: static permittivity −35 to +15% (9 values); constants e −13 to +24% (14 values); constants d −22 to +28% (9 values); coupling −4 to +94% (7 values); stiffness −16 to +14% (19 values); optical permittivity −6 to −3% (3 values).", "Most alloys' measured values are films' or resonators', and laboratories differ by up to about half, so that error may not all be the method's. Strained films, GaN's piezoelectric constants and hosts other than AlN, GaN and ZnO weren't checked against measurements.", "Against denser k-meshes, in three alloys, the semilocal permittivities, stiffnesses and e33 moved by 0.2% at most, and the shears' e by under 2%.", "In 8 polar cells VASP, along our DFT code's patterns of shifts, differed on average by 12.6% in the ions' part of ε33, 1.2% in e33 and 0.3% in C33.", "In 12 nitride alloys, the standard deviation between two or three quasi-random arrangements was 0 to 8% in e33, 1 to 12% in d33f and 0 to 5% in ε33."], "phases": {"wurtzite": {"static_permittivity_33": {"r²SCAN+rVV10": 12.22, "r²SCAN": 12.28, "PBEsol": 13.0, "LDA": 12.72, "HSE06": 12.22}, "static_permittivity_11": {"r²SCAN+rVV10": 9.76, "r²SCAN": 9.79, "PBEsol": 10.29, "LDA": 10.11, "HSE06": 9.62}, "optical_permittivity_33": {"r²SCAN+rVV10": 5.13, "r²SCAN": 5.1, "PBEsol": 5.62, "LDA": 5.54, "HSE06": 4.93}, "optical_permittivity_11": {"r²SCAN+rVV10": 5.04, "r²SCAN": 5.01, "PBEsol": 5.49, "LDA": 5.44, "HSE06": 4.82}, "e33_C_per_m2": {"r²SCAN+rVV10": 1.82, "r²SCAN": 1.77, "PBEsol": 1.95, "LDA": 2.02, "HSE06": 1.83}, "e31_C_per_m2": {"r²SCAN+rVV10": -0.73, "r²SCAN": -0.7, "PBEsol": -0.75, "LDA": -0.78, "HSE06": -0.73}, "e15_C_per_m2": {"r²SCAN+rVV10": -0.4, "r²SCAN": -0.38, "PBEsol": -0.41, "LDA": -0.43, "HSE06": -0.39}, "d33_pm_per_V": {"r²SCAN+rVV10": 11.1, "r²SCAN": 10.7, "PBEsol": 13.5, "LDA": 13.5, "HSE06": 11.3}, "d31_pm_per_V": {"r²SCAN+rVV10": -4.9, "r²SCAN": -4.7, "PBEsol": -5.8, "LDA": -5.8, "HSE06": -4.9}, "d15_pm_per_V": {"r²SCAN+rVV10": -4.7, "r²SCAN": -4.4, "PBEsol": -5.1, "LDA": -5.2, "HSE06": -4.5}, "d33f_pm_per_V": {"r²SCAN+rVV10": 6.8, "r²SCAN": 6.6, "PBEsol": 7.91, "LDA": 7.86, "HSE06": 6.89}, "e31f_C_per_m2": {"r²SCAN+rVV10": -1.54, "r²SCAN": -1.47, "PBEsol": -1.68, "LDA": -1.76, "HSE06": -1.54}, "thickness_coupling_kt2_percent": {"r²SCAN+rVV10": 10.3, "r²SCAN": 9.7, "PBEsol": 11.8, "LDA": 12.4, "HSE06": 10.4}, "C33_GPa": {"r²SCAN+rVV10": 268, "r²SCAN": 268, "PBEsol": 246, "LDA": 257, "HSE06": 265}, "C11_GPa": {"r²SCAN+rVV10": 287, "r²SCAN": 286, "PBEsol": 271, "LDA": 284, "HSE06": 286}, "C12_GPa": {"r²SCAN+rVV10": 133, "r²SCAN": 130, "PBEsol": 130, "LDA": 138, "HSE06": 131}, "C13_GPa": {"r²SCAN+rVV10": 119, "r²SCAN": 117, "PBEsol": 117, "LDA": 124, "HSE06": 118}, "C44_GPa": {"r²SCAN+rVV10": 85, "r²SCAN": 86, "PBEsol": 79, "LDA": 82, "HSE06": 86}, "sound_speed_along_c_km_per_s": {"r²SCAN+rVV10": 7.59, "r²SCAN": 7.57, "PBEsol": 7.33, "LDA": 7.44, "HSE06": 7.56}, "gap_eV": {"r²SCAN+rVV10": 3.34, "r²SCAN": 3.38, "PBEsol": 2.87, "LDA": 2.86, "HSE06": 4.1}, "lattice_constants_A": {"r²SCAN+rVV10": [3.281, 5.135], "r²SCAN": [3.286, 5.146], "PBEsol": [3.286, 5.128], "LDA": [3.26, 5.084], "HSE06": [3.286, 5.134]}, "what_explains_them_in_r²SCAN+rVV10": {"c_over_a": 1.565, "mean_u": 0.3888, "least_and_most_buckling_of_a_column_A": [0.19, 0.72], "volume_per_cation_site_A3": 23.93, "density_g_per_cm3": 5.194, "by_element": {"Al": {"coordination": 3.9, "bond_A": 1.914, "bader_charge_e": 2.49, "born_charge_11_33_e": [2.62, 2.71], "shift_against_N_pm_per_MV_per_cm": 0.26, "shift_against_N_pm_per_percent_of_strain": 0.85}, "Dy": {"coordination": 4.1, "bond_A": 2.228, "bader_charge_e": 1.88, "born_charge_11_33_e": [3.11, 3.35], "shift_against_N_pm_per_MV_per_cm": 0.46, "shift_against_N_pm_per_percent_of_strain": 2.2}, "N": {"coordination": 3.5, "bond_A": 1.943, "bader_charge_e": -2.33, "born_charge_11_33_e": [-2.74, -2.87]}}, "largest_shear_stress_that_the_held_shape_leaves_GPa": 1.8, "effective_polar_frequency_11_33_per_cm": [569, 485], "ions'_part_of_the_permittivity_33": {"linear": 7.09, "between fields of ±1 MV/cm": 7.08}, "with_the_ions_clamped": {"e33_C_per_m2": -0.53, "C33_GPa": 387}, "ions'_part_of_e33_C_per_m2": {"linear": 2.35, "between strains of ±0.5%": 2.36}}}}, "changes": {"from": "AlN, stress-free", "the wurtzite phase's static permittivity along c": {"r²SCAN+rVV10": 3.07, "r²SCAN": 3.11, "PBEsol": 3.21, "LDA": 3.19, "HSE06": 3.07, "methods_agree_on_the_sign": "yes"}, "the wurtzite phase's e33, in C/m²": {"r²SCAN+rVV10": 0.31, "r²SCAN": 0.31, "PBEsol": 0.36, "LDA": 0.38, "HSE06": 0.3, "methods_agree_on_the_sign": "yes"}, "the wurtzite phase's d33 with its plane clamped, in pm/V": {"r²SCAN+rVV10": 2.88, "r²SCAN": 2.79, "PBEsol": 3.43, "LDA": 3.43, "HSE06": 2.87, "methods_agree_on_the_sign": "yes"}, "the wurtzite phase's thickness coupling kt², in %": {"r²SCAN+rVV10": 3.5, "r²SCAN": 3.3, "PBEsol": 4.2, "LDA": 4.5, "HSE06": 3.3, "methods_agree_on_the_sign": "yes"}, "the wurtzite phase's C33, in GPa": {"r²SCAN+rVV10": -116, "r²SCAN": -116, "PBEsol": -108, "LDA": -114, "HSE06": -116, "methods_agree_on_the_sign": "yes"}}, "r²SCAN+rVV10_structure_of_the_wurtzite_phase": {"cell_A": [[9.843, 0.0, 0.0], [0.0, 11.365, 0.0], [0.0, 0.0, 10.269]], "fractional_positions": {"Al": "0.9999 0.0069 0.9967; 0.1575 0.2533 0.0035; 0.9959 0.1612 0.2491; 0.1600 0.4116 0.2431; 0.9893 0.0031 0.5027; 0.1422 0.2565 0.4978; 0.9899 0.1708 0.7499; 0.1502 0.4156 0.7533; 0.9984 0.4990 0.9938; 0.0045 0.6743 0.2564; 0.1518 0.9241 0.2643; 0.9894 0.4977 0.5057; 0.1488 0.7562 0.5066; 0.9842 0.6628 0.7429; 0.1525 0.9197 0.7455; 0.3250 0.1776 0.2697; 0.5071 0.4061 0.2651; 0.5131 0.2467 0.4911; 0.3318 0.4937 0.0091; 0.5041 0.7475 0.9952; 0.5127 0.9251 0.2643; 0.5168 0.7511 0.5097; 0.5112 0.9090 0.7423; 0.8374 0.2464 0.9941; 0.6748 0.1570 0.2661; 0.6805 0.9951 0.5042; 0.8333 0.2495 0.5077; 0.6784 0.1613 0.7405; 0.8402 0.4170 0.7523; 0.6658 0.5030 0.9960; 0.8375 0.7460 0.9930; 0.8435 0.9196 0.2551; 0.6817 0.5031 0.5101; 0.8342 0.7506 0.5048; 0.6823 0.6718 0.7528; 0.8445 0.9138 0.7451", "Dy": "0.1402 0.7517 0.9951; 0.3339 0.9959 0.0118; 0.5102 0.2585 0.0165; 0.3337 0.9937 0.4843; 0.3217 0.1644 0.7352; 0.5087 0.4142 0.7350; 0.3348 0.6735 0.2413; 0.3205 0.4932 0.4816; 0.3305 0.6747 0.7434; 0.6790 0.9912 0.9933; 0.8438 0.4111 0.2431; 0.6721 0.6737 0.2395", "N": "0.0006 0.0040 0.1882; 0.1562 0.2477 0.1928; 0.9907 0.1634 0.4377; 0.1252 0.4083 0.4241; 0.9960 0.0095 0.6880; 0.1313 0.2627 0.6823; 0.9988 0.1694 0.9392; 0.1617 0.4163 0.9442; 0.0262 0.5213 0.1766; 0.1512 0.7698 0.2097; 0.9940 0.6620 0.4444; 0.1338 0.9118 0.4451; 0.9971 0.5011 0.6918; 0.1320 0.7601 0.6948; 0.9692 0.6468 0.9231; 0.1498 0.9339 0.9270; 0.3306 0.0070 0.2416; 0.5045 0.2397 0.2359; 0.3223 0.1973 0.4563; 0.5286 0.4125 0.4529; 0.3327 0.9691 0.7023; 0.5217 0.2290 0.6746; 0.3190 0.1816 0.9517; 0.4986 0.4385 0.9463; 0.3365 0.4697 0.2054; 0.5023 0.7848 0.1741; 0.3321 0.6949 0.4719; 0.5325 0.9052 0.4445; 0.3066 0.4874 0.6922; 0.5309 0.7515 0.6899; 0.3409 0.6577 0.9756; 0.5023 0.8952 0.9209; 0.6744 0.9995 0.2129; 0.8302 0.2249 0.1814; 0.6781 0.1593 0.4499; 0.8316 0.4132 0.4602; 0.6784 0.9954 0.6950; 0.8328 0.2530 0.6928; 0.6855 0.1735 0.9223; 0.8336 0.4127 0.9493; 0.6481 0.4865 0.1797; 0.8602 0.7637 0.1795; 0.6736 0.6633 0.4555; 0.8374 0.9127 0.4432; 0.6965 0.5146 0.6955; 0.8351 0.7545 0.6887; 0.6708 0.6681 0.9494; 0.8640 0.9015 0.9297"}}, "run_times": ["one phase's search with PET-MAD, and its r²SCAN+rVV10 relaxations in our DFT code, 2 runs (96 atoms): 123 to 159 s each on 8 vCPUs (AMD EPYC, Intel Xeon).", "r²SCAN+rVV10 relaxations and responses to fields and strains, for 1 phase, in our DFT code (96 atoms): 1,605 s on 16 vCPUs (Intel Xeon).", "the phases relaxed again in r²SCAN, in our DFT code, with steps from PET-MAD (96 atoms): 36 s on 8 vCPUs (AMD EPYC).", "r²SCAN relaxations and responses to fields and strains, for 1 phase, in our DFT code (96 atoms): 1,039 s on 16 vCPUs (Intel Xeon).", "the phases relaxed again in PBEsol, in our DFT code, with steps from PET-MAD (96 atoms): 27 s on 8 vCPUs (AMD EPYC).", "PBEsol relaxations and responses to fields and strains, for 1 phase, in our DFT code (96 atoms): 345 s on 16 vCPUs (AMD EPYC).", "the phases relaxed again in LDA, in our DFT code, with steps from PET-MAD (96 atoms): 44 s on 8 vCPUs (Intel Xeon).", "LDA relaxations and responses to fields and strains, for 1 phase, in our DFT code (96 atoms): 229 s on 16 vCPUs (AMD EPYC).", "HSE06 relaxations and responses to fields and strains, for 1 phase, in our DFT code (96 atoms): 3,606 s on 16 vCPUs (AMD EPYC)."]}